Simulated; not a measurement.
{"formula": "ZnAu2F8", "space_group": "P2_1/c", "property": "surface energy and band edges", "of": {"face": "(0 1 1)", "termination": "F, with F at 0.63 Å, Au at 1.21 Å, F at 1.79 Å and F at 2.21 Å beneath it as cut"}, "method": {"name": "r²SCAN on a slab, with HSE06 for the band edges that are marked so", "program": "dft", "known_error": "In our tests on ten faces, ionisation energies were on average 0.4 eV off in HSE06 and 0.8 in r²SCAN, and up to 1.1 and 1.7 too low (MgO), and seven faces' affinities 0.3 and 0.4 eV off on average, and up to 0.9 and 1.2; the surface energy is untested."}, "notes": ["The band edges are the crystal's own, and leave out the face's states in the gap.", "The cut isn't flat, but goes round some atoms.", "The cut breaks 3.1 Zn–F (2.04 Å) bonds per nm², for the two new faces together.", "The slab is bare and stoichiometric. A learned potential (PET-OMat) chose its cut and starting positions, from which r²SCAN relaxed it, with its middle held. A reconstruction may have been missed.", "The values leave out spin–orbit coupling.", "The remaining notes are on the crystal's structure and ground state.", "In our tests on compounds of Rh, Ir, Pd, Pt or Au with oxygen or a halogen, the gap in r²SCAN was typically 30 to 50% narrower than HSE06's, which may itself be too wide."], "caution": "The crystal's structure or ground state is in some doubt; see the notes after the results.", "structure": {"cell": {"a": 5.517, "b": 5.509, "c": 10.777, "beta": 109.73}, "sites": [["Zn", "2a", 0, 0, 0], ["Au", "4e", 0.3673, 0.2057, 0.3367], ["F", "4e", 0.0674, 0.1004, 0.1914], ["F", "4e", 0.1657, 0.2052, 0.4561], ["F", "4e", 0.329, 0.6902, 0.5199], ["F", "4e", 0.4357, 0.7006, 0.2783]], "relaxed_in": "r²SCAN", "starting_structure": "a measured one from the Crystallography Open Database", "slab": {"atoms": 110, "thickness_A": 24.2, "surface_cell": {"a": 5.52, "b": 11.7, "gamma": 99.2}}}, "values": {"surface_energy_J_per_m2": 0.27, "ionisation_energy_eV": 9.58, "electron_affinity_eV": 7.27, "ionisation_energy_hse06_eV": 10.71, "electron_affinity_hse06_eV": 6.78, "gap_at_face_eV": 1.22, "filled_surface_states_above_valence_top_eV": 1.09, "tensile_surface_stress_averaged_over_directions_N_per_m": 0.2, "outer_atoms_move_out_from_slab_middle_A": {"F": -0.25}}, "ground_state": {"method": "r²SCAN", "program": "dft", "energy_above_hull_meV_per_atom": 0, "magnetic_order": "none"}, "notes_on_the_results": {"notes": ["The remaining notes are on the crystal's structure and ground state.", "Learned potentials relaxed some other structures of this formula and put them higher, and DFT didn't calculate them, so one may still be lower."]}, "run_times": {"this_property": ["The learned potential PET-OMat, first guess at the structure, which DFT may not use (22 atoms): 11 s on 4 vCPUs (Intel Xeon).", "The learned potential PET-OMat, screening and relaxations of candidate slabs, 3 runs (at most 128 atoms): from 2.7 min (1 face) to 6.4 min (14 faces) on 16 vCPUs, summing to 12 min.", "r²SCAN relaxation in a fixed cell, 6 runs (cell with vacuum): from 27 s (44 atoms, 9 k-points, 7 steps) to 62 s (110 atoms, 6 k-points, 4 steps) on 16 vCPUs (AMD EPYC), summing to 4.3 min.", "r²SCAN single point, 7 runs (cell with vacuum): from 21 s (44 atoms, 8 k-points) to 73 s (110 atoms, 8 k-points) on 16 vCPUs (AMD EPYC), summing to 4.2 min.", "r²SCAN single point, 5 runs: from 16 s (22 atoms, 40 k-points) to 50 s (44 atoms, 6 k-points, cell with vacuum) on 4 vCPUs (AMD EPYC), summing to 2.2 min.", "r²SCAN single point with band energies, 3 runs (cell with vacuum): from 72 s (66 atoms, 8 k-points, bands at 22 k-points) to 3.2 min (110 atoms, 8 k-points, bands at 22 k-points) on 16 vCPUs (AMD EPYC), summing to 5.7 min.", "r²SCAN single point with band energies, 2 runs (22 atoms, bands at 1 k-point): 10 s (24 k-points) and 14 s (32 k-points) on 4 vCPUs (AMD EPYC).", "HSE06 single point with band energies (22 atoms, 32 k-points, bands at 1 k-point): 25 s on 16 vCPUs (AMD EPYC).", "HSE06 single point, 3 runs (cell with vacuum): from 73 s (44 atoms, 9 k-points) to 2.9 min (66 atoms, 6 k-points) on 16 vCPUs (AMD EPYC), summing to 5.5 min.", "Together these used 8.9 vCPU-hours.", "These runs were for 3 cuts of its faces together."]}}